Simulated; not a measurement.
{"formula": "CaAgBr4", "space_group": "P2_1/c", "property": "band gap", "method": {"name": "HSE06, without phonons or spin–orbit coupling", "program": "dft", "known_error": "We have no test on such magnets, and in our tests on 44 magnetic insulators of 3d metals HSE06 missed the measured gap by 0.7 eV on average."}, "notes": ["Whether the gap is direct is judged in the zone of the magnetic cell, which is twice as large as the crystal's primitive cell and folds its bands.", "The remaining notes are on the crystal's structure and ground state.", "r²SCAN+rVV10 can choose the wrong magnetic order, or give one to a crystal that really has none."], "values": {"band_gap_eV": 1.19, "gap_type": "indirect", "least_direct_gap_eV": 1.25, "sizes_of_the_largest_moments_within_atomic_spheres_μB": {"Ag": 0.32, "Br": 0.14}}, "structure": {"cell": {"a": 6.856, "b": 4.182, "c": 12.723, "beta": 102.39}, "sites": [["Ag", "2a", 0, 0, 0], ["Ca", "2d", 0.5, 0, 0.5], ["Br", "4e", 0.1069, 0.0809, 0.3719], ["Br", "4e", 0.3658, 0.4986, 0.626]], "relaxed_in": "r²SCAN+rVV10", "starting_structure": "a calculated one from the Alexandria database"}, "ground_state": {"method": "r²SCAN+rVV10", "program": "dft", "energy_above_hull_meV_per_atom": 33, "band_gap_eV": 0.44, "magnetic_order": "antiferromagnetic"}, "run_times": {"this_property": ["HSE06 single point with band energies (24 atoms, 15 k-points, bands at 10 k-points, spin-polarised): 95 s on 32 vCPUs (Intel Xeon)."]}}